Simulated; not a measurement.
{"formula": "ThCo2Ge2", "space_group": "I4/mmm", "property": "orbital make-up of the electronic states", "method": {"name": "r²SCAN, with Löwdin's projections of the states", "program": "our DFT code", "known_error": "In our tests on 61 crystals, our DFT code and VASP agreed within 0.05 eV on a centre and 1 point on a share nine times in ten, but another choice of orbitals often changes a share by 10 to 60% of itself, and typically moves a centre by 0.1 eV, or by 0.3 for an early metal's d and 0.7 for a metal's p."}, "notes": ["Our DFT code projects the states on free atoms' orbitals, made orthogonal by Löwdin's method, and our own script averages over energy, so counts and shares are approximate.", "A shell's centre is the mean energy of the middle 80% of its filled states, over all its element's atoms, and its marks are the means around their 10% and 90% points. Its count includes its share of the bonds, so a formally empty shell has one too.", "Energies are from the Fermi level, and states are counted down to −12 eV, or −17 for Th 6d, Ge 4s and Ge 4p. A shell may have gaps between its marks, so its centre is a mean and needn't be a level. Weight in a distant band can pull a mark far out, and the centre too.", "Densities of states are of both spins, and are converged to about 5%, except beside narrow peaks and in dips. Those at the Fermi level are averaged over about 0.1 eV, so beside a steep edge they take in its tail.", "The rest of the states lies in shells that aren't named, such as most elements' outer s, or in no orbital, as between the atoms. Most metals' empty p shells aren't projected on, so their neighbours' counts and shares take in part of that weight.", "The d shell of Th is wide enough to take in part of the neighbours' states, so its weight in the filled states and at the Fermi level can be too high.", "The f shell of Th is empty in the free atom, so its count is mixed in from other states, and its weight in the filled states and at the Fermi level depends much on the projection.", "These states are calculated without spin–orbit coupling, which would split Th 5f and Th 6d.", "The remaining notes are on the crystal's structure and ground state.", "r²SCAN can give a metal moments that are too large, or that the real one lacks, and can choose the wrong order."], "caution": "The crystal's structure or ground state is in some doubt; see the notes after the results.", "values": {"filled_shells": {"Th 6d": {"electrons_per_atom": 2.9, "centre_eV": -2.83, "lower_mark_eV": -8.3, "upper_mark_eV": -0.5}, "Th 5f": {"electrons_per_atom": 0.5, "centre_eV": -1.78, "lower_mark_eV": -5.2, "upper_mark_eV": -0.3}, "Co 3d": {"electrons_per_atom": 7.9, "centre_eV": -1.79, "lower_mark_eV": -3.6, "upper_mark_eV": -0.6}, "Ge 4s": {"electrons_per_atom": 1.3, "centre_eV": -9.21, "lower_mark_eV": -10.6, "upper_mark_eV": -5.3}, "Ge 4p": {"electrons_per_atom": 2.9, "centre_eV": -3.39, "lower_mark_eV": -5.9, "upper_mark_eV": -1.1}}, "states_at_the_fermi_level_per_eV_per_atom": 0.51, "mean_states_per_eV_per_atom_in_ranges_from_the_fermi_level": {"−1.5 to 0 eV": 1.24, "−0.3 to 0 eV": 0.61, "0 to 0.3 eV": 0.46, "0 to 1.5 eV": 0.49}, "shares_at_the_fermi_level_percent": {"Co 3d": 48, "Th 6d": 18, "Ge 4p": 14, "Th 5f": 9, "Ge 4s": 2, "the rest": 7}, "states_at_the_fermi_level_per_eV_per_atom_of_its_element": {"Th 6d": 0.47, "Th 5f": 0.23, "Co 3d": 0.62, "Ge 4s": 0.03, "Ge 4p": 0.18}}, "structure": {"cell": {"a": 4.163, "c": 9.624}, "sites": [["Th", "2a", 0, 0, 0], ["Co", "4d", 0, 0.5, 0.25], ["Ge", "4e", 0, 0, 0.3638]], "relaxed_in": "r²SCAN", "starting_structure": "a calculated one from the Materials Project"}, "ground_state": {"method": "r²SCAN", "program": "our DFT code", "energy_above_hull_meV_per_atom": 0, "magnetic_order": "ferromagnetic"}, "notes_on_the_results": {"notes": ["Within 1.5 eV of the Fermi level the density of states, per eV and atom and averaged over about 0.1 eV, is highest (1.79) at −0.90 eV. It stays above half of that from −2.03 to −0.38 eV, which reaches beyond those 1.5 eV. Within 1.5 eV of the Fermi level it is lowest (0.28) at +0.80 eV.", "The remaining notes are on the crystal's structure and ground state.", "Learned potentials relaxed some other structures of this formula and put them higher, and DFT didn't calculate them, so one may still be lower."]}, "run_times": {"this_property": ["Our DFT code, r²SCAN single point with density of states (5 atoms, 9×9×9 k-mesh, 17×17×17 k-mesh for the density of states, spin-polarised): 28 s on 16 vCPUs (AMD EPYC)."]}}